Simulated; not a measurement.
{"formula": "BaSrMgBi2", "space_group": "Cmc2_1", "property": "Seebeck coefficient against doping and temperature", "of": {"carriers": "holes"}, "method": {"name": "Boltzmann equation at a constant relaxation time, on r²SCAN's bands with spin–orbit coupling and without rVV10", "program": "The DFT code and BoltzTraP2 26.3.1", "known_error": "In our tests on 18 doped crystals with gaps under 1 eV in r²SCAN, it missed 76 measured coefficients by 24 μV/K in the median, and nine in ten by under 100. Our checks add no k-points between the lines that a note describes, so a value can occasionally be off by several times what they show, above all where many bands cross near an edge, as in a supercell."}, "notes": ["The undoped values hang on the gap, and the coefficient above all on the assumption that electrons and holes have the same relaxation time. At 300 K they hold only for a perfect crystal, since a real one's defects can outnumber so few carriers.", "Each mass is that of one parabolic band with as many holes and the same conductivity or Seebeck coefficient. Those are of the holes alone, and count the undoped crystal's own among them.", "The values without an axis are for grains of all orientations side by side.", "While one sign of carrier conducts, the coefficient depends on how the relaxation time changes with energy, and not on its length. The second set of values has scattering in proportion to the density of states, which in doped crystals missed measurements by more, nearly always falling short, and sometimes had the wrong sign.", "Doping only moves the Fermi level in the static crystal's bands, which is crude at 10²¹ per cm³. Phonon drag and polarons are left out, and whether the crystal can be so doped or so heated isn't calculated.", "The remaining notes are on the crystal's structure and ground state.", "The ground state's two gaps alone don't show whether spin–orbit coupling has inverted the bands.", "Without spin–orbit coupling, the gap in r²SCAN+rVV10 of a compound of Pb, Bi or Po can be far wider than the real one, as it is in PbTe and Bi₂Te₃.", "With spin–orbit coupling a gap in r²SCAN+rVV10 is usually too narrow, unless the bands are inverted, so it needn't be nearer the real one than the gap without."], "caution": "Some of these results are doubtful; see the notes after them.", "structure": {"cell": {"a": 4.951, "b": 18.918, "c": 7.881}, "sites": [["Ba", "4a", 0, 0.201, 0], ["Sr", "4a", 0, 0.0228, 0.3029], ["Mg", "4a", 0, 0.4067, 0.1404], ["Bi", "4a", 0, 0.1667, 0.5471], ["Bi", "4a", 0, 0.4382, 0.5183]], "relaxed_in": "r²SCAN+rVV10", "starting_structure": "a guess, made by putting other elements into another crystal's structure, and relaxing or resizing it with learned potentials"}, "values": {"net_doping_per_cm3": [1e+18, 1e+19, 1e+20, 1e+21], "seebeck_coefficient_microvolt_per_K": {"300 K": [322, 152, 67, null], "600 K": [122, 250, 124, null], "900 K": [-7, 161, 168, null]}, "seebeck_coefficient_with_scattering_by_density_of_states_microvolt_per_K": {"300 K": [null, null, 18, null], "600 K": [123, 160, 43, null], "900 K": [-8, 97, 74, null]}, "seebeck_coefficient_by_axis_microvolt_per_K": {"a": {"300 K": [357, 184, 76, null], "600 K": [-66, 265, 138, null], "900 K": [-143, 57, 179, null]}, "b": {"300 K": [null, null, 73, null], "600 K": [224, 266, 128, null], "900 K": [115, 232, 170, null]}, "c": {"300 K": [311, 136, 56, null], "600 K": [270, 234, 111, null], "900 K": [153, 232, 158, null]}}, "conductivity_over_relaxation_time_1e18_per_ohm_m_s": {"300 K": [0.11, 0.95, 6.4, null], "600 K": [0.2, 0.78, 6.0, null], "900 K": [0.83, 1.0, 5.5, null]}, "conductivity_over_relaxation_time_by_axis_1e18_per_ohm_m_s": {"a": {"300 K": [0.067, 0.68, 6.7, null], "600 K": [0.25, 0.69, 6.3, null], "900 K": [1.3, 1.2, 5.9, null]}, "b": {"300 K": [null, null, 4.9, null], "600 K": [0.12, 0.53, 4.5, null], "900 K": [0.45, 0.65, 4.0, null]}, "c": {"300 K": [0.19, 1.6, 7.6, null], "600 K": [0.24, 1.1, 7.2, null], "900 K": [0.75, 1.2, 6.5, null]}}, "undoped_seebeck_coefficient_microvolt_per_K": {"300 K": null, "600 K": -23, "900 K": -32}, "undoped_seebeck_coefficient_with_scattering_by_density_of_states_microvolt_per_K": {"300 K": null, "600 K": null, "900 K": -24}, "undoped_seebeck_coefficient_by_axis_microvolt_per_K": {"a": {"300 K": -349, "600 K": -209, "900 K": -163}, "b": {"300 K": null, "600 K": null, "900 K": 93}, "c": {"300 K": 386, "600 K": 198, "900 K": 135}}, "undoped_conductivity_over_relaxation_time_1e18_per_ohm_m_s": {"300 K": 0.0051, "600 K": 0.19, "900 K": 0.83}, "undoped_conductivity_over_relaxation_time_by_axis_1e18_per_ohm_m_s": {"a": {"300 K": 0.0066, "600 K": 0.29, "900 K": 1.3}, "b": {"300 K": null, "600 K": 0.1, "900 K": 0.44}, "c": {"300 K": 0.0059, "600 K": 0.18, "900 K": 0.72}}, "undoped_carriers_of_each_sign_per_cm3": {"300 K": 2.5e+16, "600 K": 1.1e+18, "900 K": 5.9e+18}, "fermi_level_below_the_valence_band_top_eV": {"300 K": [-0.03, 0.05, 0.19, null], "600 K": [-0.11, -0.01, 0.17, null], "900 K": [-0.12, -0.07, 0.13, null]}, "conductivity_mass_in_electron_masses": {"300 K": [0.26, 0.3, 0.44, null], "600 K": [0.35, 0.37, 0.47, null], "900 K": [0.44, 0.45, 0.52, null]}, "seebeck_mass_in_electron_masses": {"300 K": [0.26, 0.29, 0.5, null], "600 K": [0.36, 0.38, 0.51, null], "900 K": [0.45, 0.46, 0.53, null]}, "highest_power_factor_over_relaxation_time_1e10_W_per_m_K2_s": {"300 K": 2.9, "600 K": 9.5, "900 K": 17}, "doping_at_that_power_factor_per_cm3": {"300 K": 1e+20, "600 K": 2e+20, "900 K": 2e+20}, "seebeck_coefficient_at_that_power_factor_microvolt_per_K": {"300 K": 62, "600 K": 104, "900 K": 130}, "with_a_coefficient_of_at_least_100_microvolt_per_K": {"highest_power_factor_over_relaxation_time_1e10_W_per_m_K2_s": {"300 K": 2.4}, "doping_at_that_power_factor_per_cm3": {"300 K": 3e+19}, "seebeck_coefficient_at_that_power_factor_microvolt_per_K": {"300 K": 100}}, "gap_of_these_bands_eV": 0.27}, "ground_state": {"method": "r²SCAN+rVV10", "program": "dft", "energy_above_hull_meV_per_atom": 0, "magnetic_order": "none"}, "notes_on_the_results": {"notes": ["The undoped crystal's own electrons and holes change the coefficient by 10 μV/K or more up to 10¹⁹ per cm³ at 600 K and up to 10¹⁹ at 900 K, and the second set's often at heavier doping and lower temperature too. Those values, of which some even have their sign reversed, hang on the gap, and on giving electrons and holes the same relaxation time. r²SCAN usually makes a gap too narrow. HSE06 gives these bands a gap of 0.32 eV.", "The bands have a gap of 0.27 eV, against a gap of 0.73 eV without spin–orbit coupling.", "Within 0.3 eV of their top, the valence bands have maxima at a point near k = (0, 0.1, 0) (2 valleys, in one spin–orbit branch) and at Γ (one valley, 0.13 eV lower). Here k is in the reciprocal axes of the conventional cell. Valleys with a barrier of under 15 meV between them count as one. Where the coupling parts the spins, a valley that is named for a point may lie beside it. Where two bands cross, the interpolation can make the crossing look like a valley.", "The sums count the calculated bands' states within 1.2 eV of the band edges, with BoltzTraP2's limit on the Fermi function's argument (fd._FD_XMAX) set to 60. For the second set, our script finds the mean squared velocity at each energy in bins of 0.005 meV, on up to eight randomly shifted k-meshes.", "BoltzTraP2 interpolated the bands from 418 k-points that symmetry leaves distinct, and misses further points near the edges by about 1 meV. The crystal's lattice planes lie up to 9.5 Å apart, so each k-point near a band edge was put on a line of 12 across the zone, at right angles to those planes. As a check, the sums were repeated with lines of half as many, and with a Fourier series that is smoother from one line to the next, and on a coarser mesh of the interpolated bands, each time with other random shifts. That changes the given tables of Seebeck coefficients and conductivities by 5% or less, with a coefficient's size taken as at least 86 μV/K and at most 500. Any that it changes by over 5%, or doesn't give, is null, as is an axis's coefficient wherever its conductivity is. So is any mass or power factor that rests on one, or itself changes by over 10%, or whose best doping isn't settled.", "A Seebeck coefficient is also null where the Fermi level would lie over 0.5 eV beyond the gap, which wasn't calculated.", "The highest power factor is sought among the dopings of 10¹⁷ to 10²¹ per cm³ that give the coefficient the carriers' own sign, and leave the Fermi level within 0.5 eV of the gap. At 300 K its coefficient is under 100 μV/K in size, so the carriers' own conduction of heat would leave a poor thermoelectric."]}, "run_times": {"this_property": ["r²SCAN single point, 2 runs (10 atoms): 12 s (36 k-points) and 25 s (135 k-points) on 4 vCPUs (AMD EPYC).", "r²SCAN single point with band energies (10 atoms, 60 k-points, bands at 103 k-points): 20 s on 16 vCPUs (AMD EPYC).", "r²SCAN single point with band energies (10 atoms, 60 k-points, bands at 24 k-points): 30 s on 4 vCPUs (AMD EPYC).", "r²SCAN+SOC single point with band energies, 4 runs (10 atoms, 48 k-points): from 31 s (bands at 21 k-points) to 60 s (bands at 92 k-points) on 16 vCPUs (AMD EPYC), summing to 3.1 min.", "r²SCAN+SOC single point with band energies (10 atoms, 48 k-points, bands at 236 k-points): 6.4 min on 16 vCPUs (Intel Xeon).", "BoltzTraP2, band interpolation and Boltzmann transport, 4 runs (10 atoms, 16 bands): from 16 s to 42 s (both of those: 418 irreducible k-points) on 4 vCPUs (Intel Xeon), summing to 2.0 min.", "BoltzTraP2, band interpolation and search for valleys (10 atoms, 16 bands, 188 irreducible k-points): 8 s on 4 vCPUs (Intel Xeon).", "Together these used 2.8 vCPU-hours."]}}